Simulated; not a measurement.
{"formula": "RhNbO4", "space_group": "Cmmm", "property": "optical response and colour of a metal", "method": {"name": "r²SCAN", "program": "dft", "known_error": "In our tests on 21 metals, its reflectance near 633 nm missed the measured one by 4 percentage points in the median, but by 19 to 28 in copper, TiN and AuAl₂, and in an earlier test by 38 in VN."}, "notes": ["The spectrum is that of independent particles, without local fields or spin–orbit coupling. The free electrons' damping isn't calculated, but taken as 0.1 eV. The transitions between bands are smeared by 0.1 eV, and their lifetimes, which would smooth peaks and dips, are left out.", "A reflectance is a flat surface's at normal incidence, and the colour is that of its mirror reflection in daylight. They and ε are means over polarisations. The film is free-standing and has that mean ε, and the sunlight is AM1.5G. The sphere is far smaller than the wavelength, and a value for a range is a mean over photon energy.", "Correlation, which makes the electrons of a narrow d band heavier, is left out, so the real plasma energies are probably lower."], "caution": "Some of these results are doubtful; see the notes after them.", "values": {"unscreened_plasma_energy_of_free_electrons_eV": null, "polarisation_of_plasmon_and_onset": "none, as they are those of the mean ε", "lowest_plasmon_eV": null, "interband_onset_eV": 0.99, "reflectance_percent": {"450 nm": 30, "550 nm": 31, "633 nm": 28, "650 nm": 27}, "permittivity_at_633_nm": {"ε1": 10, "ε2": 2.8}, "interband_ε2": {"0.5 eV": 0.14, "0.75 eV": 0.63, "1 eV": 1.0, "1.25 eV": 2.4, "1.5 eV": 3.4, "2 eV": 3.0, "3 eV": 7.6, "5 eV": 6.1}, "colour_CIELAB": {"L*": 62, "a*": -2, "b*": 0, "C*": 2}, "sunlight_absorbed_by_an_opaque_piece_percent": 72, "daylight_through_a_10_nm_film_percent": 51, "width_of_hyperbolic_range_eV": 0.24, "absorption_of_a_small_sphere_in_water_um2_per_um3": {"400 to 700 nm": 7.1, "700 to 1350 nm": 2.4}, "mean_interband_ε2_from_800_to_2500_nm": 1.5}, "structure": {"cell": {"a": 6.511, "b": 6.589, "c": 3.116}, "sites": [["Rh", "2a", 0, 0, 0], ["Nb", "2c", 0.5, 0, 0.5], ["O", "4h", 0.1975, 0, 0.5], ["O", "4i", 0, 0.3079, 0]], "relaxed_in": "r²SCAN", "starting_structure": "a calculated one from the Materials Project"}, "ground_state": {"method": "r²SCAN", "program": "dft", "energy_above_hull_meV_per_atom": 51, "magnetic_order": "none"}, "notes_on_the_results": {"notes": ["In this method it is a semimetal, whose few free carriers depend on how the Fermi level is smeared. Their plasma energy comes out about 1.2 eV (0.8 along a, 1.7 along b and 1.0 along c), which is too rough to count as a value, and the plasmon gets none either.", "Up to 8 eV, the mean ε₂ of the transitions between bands has local peaks of 7.2 at 2.4 eV, 7.6 at 3.1 eV and 7.6 at 5.2 eV. It first reaches 1 at 0.99 eV.", "At 633 nm, by axis, ε is 16 + 2.3i along a, 6.7 + 2.6i along b and 8.4 + 3.5i along c. Depending on the polarisation, it reflects 36% along a, 22% along b and 26% along c, a contrast of 14 points.", "Between 0.5 and 5 eV, a small sphere of it in water absorbs with its most prominent peak at 0.51 eV, where its cross-section for each volume is 8.4 μm² per μm³ and ε is −3.3 + 2.2i for the polarisation that absorbs most. By 5 eV that cross-section has risen further, to 33. The sphere's plasmon needs ε₁ near −3.5 and a small ε₂.", "From 0.3 eV, the lowest energy that is looked at, to 0.54 eV the crystal is hyperbolic: ε₁ is negative for one polarisation and positive for another, and in both larger in size than ε₂. The loss matters least at 0.34 eV, where ε is 4.7 + 1.6i along a, −17 + 6.8i along b and 2.1 + 2.4i along c. Its upper end is set by the negative ε₁, and just beyond it ε is −1.7 + 1.8i along b.", "The remaining notes are on the crystal's structure and ground state.", "The crystal lies 51 meV per atom above another structure of this formula, one from our own calculations in space group P-42_1m.", "The ground state's bands, in r²SCAN, touch or overlap only slightly, and that functional can close a real gap."]}, "run_times": {"this_property": ["r²SCAN single point with independent-particle optics (6 atoms, 900 k-points, 225-point k-mesh for the optics, 61 bands, k·p interpolation between the k-points): 34 s on 4 vCPUs (AMD EPYC)."]}}